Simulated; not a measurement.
{"formula": "Cs2Sb", "space_group": "Pnma", "property": "the gap and the moments in HISS, a hybrid with two range separations", "method": {"name": "a middle-range hybrid, starting from the crystal as relaxed in r²SCAN+rVV10", "program": "dft", "run_in": "HISS", "in_general": "HISS has exact exchange only at middle range (Lucero et al., 2012). Spin–orbit coupling and zero-point motion are left out. Allowing for those, in our tests it usually beat HSE06 in main-group semiconductors above 1.5 eV (tetrahedral ones mostly within 0.3), copper and silver halides, and wide-gap ionic crystals, though there it stays too narrow. Narrower gaps were too wide, and transition-metal oxides' by up to 3 eV. The DFT code gives the levels and the moments, and our own scripts find the band edges among them.", "caveats": ["The authors of HISS fitted its three parameters partly to the band gaps of a small set of solids, and this crystal may have been among them."]}, "notes": ["The DFT code calculated the crystal as relaxed in r²SCAN+rVV10, with no atom moved, in HISS, which has exact exchange only at middle range, on PBE: at most 36%, where two electrons are 0.8 Å apart, and none where they meet or are far apart."], "values": {"band_gap_by_HISS_in_eV": 1.01, "excess_of_the_least_direct_gap_over_the_band_gap_by_HISS_in_eV": 0.09}, "structure": {"cell": {"a": 16.051, "b": 6.346, "c": 11.129}, "sites": [["Cs", "4c", 0.0048, 0.25, 0.1727], ["Cs", "4c", 0.207, 0.25, 0.9123], ["Cs", "4c", 0.255, 0.25, 0.245], ["Cs", "4c", 0.4416, 0.25, 0.918], ["Sb", "4c", 0.1665, 0.25, 0.569], ["Sb", "4c", 0.347, 0.25, 0.5959]], "relaxed_in": "r²SCAN+rVV10", "starting_structure": "a measured one from the Crystallography Open Database"}, "notes_on_the_results": {"notes": ["Band gap (HISS): 1.01 eV, indirect, from a point near k = (0.37, 0.26, 0) to Γ. At their nearest, the two edges' k-points lie 0.30 Å⁻¹ apart. The least direct gap is 1.10 eV, at Γ. r²SCAN+rVV10's own gap is 0.59 eV, and its least direct gap is 0.70 eV. Here k is in the reciprocal axes of the conventional cell."]}, "run_times": {"this_calculation": ["HISS single point with band energies (24 atoms, 4 k-points, bands at 7 k-points): 5.0 min on 32 vCPUs (AMD EPYC)."]}}